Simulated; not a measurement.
{"formula": "Sc2Hf2Ag", "space_group": "I4/mmm", "property": "Bader charges", "method": {"name": "r²SCAN, with Bader's analysis of the density", "program": "our DFT code", "known_error": "In our tests on over 100 crystals, our DFT code's and VASP's mean charges of an element differed by 0.01 e in the median, and by about 0.3 e at most, in perchlorates, where our DFT code's match a calculation with all the electrons."}, "notes": ["A Bader charge is not an oxidation state: in a salt it's usually smaller, and in an alloy it also counts how the atoms share the space.", "Our own script averages the atoms' charges, and gives any maximum of the density on a bond between two like atoms of a non-metal or metalloid to those atoms.", "Electrons between the atoms, as in an electride, count as an atom's unless the density has a maximum there.", "The values leave out spin–orbit coupling."], "caution": "The crystal's structure or ground state is in some doubt; see the notes after the results.", "values": {"mean_charges_e": {"Sc": 1.26, "Hf": -0.5, "Ag": -1.43}, "mean_basin_volumes_Å3": {"Sc": 13.6, "Hf": 27.1, "Ag": 27.2}, "electrons_outside_the_atoms_per_formula_unit": 0.1}, "structure": {"cell": {"a": 3.201, "c": 21.323}, "sites": [["Sc", "4e", 0, 0, 0.4094], ["Hf", "4e", 0, 0, 0.2], ["Ag", "2a", 0, 0, 0]], "relaxed_in": "r²SCAN", "starting_structure": "a calculated one from the Alexandria database"}, "ground_state": {"method": "r²SCAN", "program": "our DFT code", "energy_above_hull_meV_per_atom": 54, "magnetic_order": "ferromagnetic", "kind_of_order_is_decided_in_this_method": false}, "notes_on_the_results": {"notes": ["The density has maxima away from the nuclei, whose 0.10 electrons per formula unit belong to no atom.", "The remaining notes are on the crystal's structure and ground state.", "The magnetic order is undecided, since the lowest states are too close to rank with confidence. DFT often gives a metal weak moments that the real one lacks, so this one's may not be real."]}, "run_times": {"this_property": ["Our DFT code, r²SCAN single point with Bader charges (5 atoms, 1,024 k-points, spin-polarised): 2.8 min on 4 vCPUs (Intel Xeon)."]}}